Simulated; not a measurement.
{"formula": "Ba6Al4(B6O13)(B6O14)(BO3)2", "space_group": "P-1", "property": "relaxed structure and ground state", "method": {"name": "PBEsol", "program": "VASP 6.6.1", "in_general": "The crystal is relaxed with density functional theory in VASP, a plane-wave PAW code, using PBEsol, a GGA functional, with spin. DFT starts from a learned potential's guess (PET-MAD or PET-OMat) where that lies near the starting structure, and from the starting structure too where the guess goes far. A few collinear magnetic orders are tried wherever a moment survives, and the relaxation keeps the starting symmetry unless such an order lowers it. All this is at 0 K, for perfectly ordered crystals, without zero-point energy, spin–orbit coupling, a Hubbard U or long-range dispersion forces. VASP gives the energies, forces and stresses, and our own optimiser moves the atoms and the cell, with the stress corrected for the finite cutoff."}, "values": {"volume_Å3_per_atom": 12.45, "density_g_per_cm3": 3.77, "formation_energy_eV_per_atom": -2.809, "band_gap_eV": 4.58, "least_direct_gap_eV": 4.58, "magnetic_order": "none"}, "structure": {"cell": {"a": 7.023, "b": 13.878, "c": 14.675, "alpha": 86.44, "beta": 89.2, "gamma": 83.67}, "sites": [["Ba", "2i", 0.0476, 0.1459, 0.2427], ["Ba", "2i", 0.055, 0.6395, 0.2415], ["Ba", "2i", 0.2059, 0.9047, 0.4529], ["Ba", "2i", 0.213, 0.4083, 0.4525], ["Ba", "2i", 0.4236, 0.8881, 0.1758], ["Ba", "2i", 0.4337, 0.3923, 0.1717], ["Al", "2i", 0.0505, 0.5931, 0.9661], ["Al", "2i", 0.0628, 0.1776, 0.9569], ["Al", "2i", 0.2818, 0.6406, 0.627], ["Al", "2i", 0.289, 0.1391, 0.6276], ["B", "2i", -0.0028, 0.6092, 0.7704], ["B", "2i", 0.0089, 0.1135, 0.7731], ["B", "2i", 0.1537, 0.6716, 0.4447], ["B", "2i", 0.1576, 0.1699, 0.4463], ["B", "2i", 0.2293, 0.3673, 0.9322], ["B", "2i", 0.2507, 0.8632, 0.9237], ["B", "2i", 0.4163, 0.4446, 0.6464], ["B", "2i", 0.4218, 0.118, 0.0341], ["B", "2i", 0.4258, 0.6264, 0.0341], ["B", "2i", 0.4281, 0.9432, 0.6463], ["B", "2i", 0.4271, 0.7254, 0.3392], ["B", "2i", 0.428, 0.2284, 0.3389], ["B", "2i", 0.476, 0.3731, 0.8029], ["B", "2i", 0.4988, 0.1264, 0.1999], ["O", "2i", 0.0515, 0.3642, 0.1411], ["O", "2i", 0.051, 0.8468, 0.1434], ["O", "2i", 0.0654, 0.8582, 0.9455], ["O", "2i", 0.0676, 0.5936, 0.4241], ["O", "2i", 0.0757, 0.0919, 0.422], ["O", "2i", 0.0773, 0.3032, 0.9624], ["O", "2i", 0.0956, 0.9503, 0.2635], ["O", "2i", 0.1091, 0.4508, 0.2713], ["O", "2i", 0.1162, 0.4614, 0.9495], ["O", "2i", 0.1457, 0.6543, 0.7278], ["O", "2i", 0.1677, 0.1499, 0.7325], ["O", "2i", 0.1621, 0.1971, 0.5354], ["O", "2i", 0.1698, 0.7021, 0.5319], ["O", "2i", 0.224, 0.73, 0.3725], ["O", "2i", 0.2306, 0.2318, 0.3781], ["O", "2i", 0.2891, 0.6266, 0.97], ["O", "2i", 0.2981, 0.1172, 0.9643], ["O", "2i", 0.2904, 0.3524, 0.8394], ["O", "2i", 0.3063, 0.8611, 0.8341], ["O", "2i", 0.3408, 0.5208, 0.5904], ["O", "2i", 0.3488, 0.0192, 0.5918], ["O", "2i", 0.3738, 0.103, 0.1243], ["O", "2i", 0.3937, 0.5992, 0.125], ["O", "2i", 0.3877, 0.8714, 0.9903], ["O", "2i", 0.3962, 0.3501, 0.9945], ["O", "2i", 0.4086, 0.2117, 0.2402], ["O", "2i", 0.42, 0.7087, 0.2408], ["O", "2i", 0.4452, 0.8518, 0.6144], ["O", "2i", 0.4527, 0.3549, 0.6109], ["O", "2i", 0.4533, 0.4588, 0.7362], ["O", "2i", 0.489, 0.9581, 0.7334], ["O", "2i", 0.491, 0.8191, 0.3526], ["O", "2i", 0.5036, 0.6787, 0.6514]], "relaxed_in": "PBEsol", "starting_structure": "a measured one from the Crystallography Open Database", "before_relaxation": {"space_group": "P-1", "cell": {"a": 7.007, "b": 13.88, "c": 14.702, "alpha": 86.48, "beta": 88.99, "gamma": 83.46}, "sites": [["Ba", "2i", 0.0414, 0.1458, 0.2423], ["Ba", "2i", 0.0496, 0.6409, 0.242], ["Ba", "2i", 0.2122, 0.9055, 0.4539], ["Ba", "2i", 0.2159, 0.408, 0.4531], ["Ba", "2i", 0.428, 0.8879, 0.175], ["Ba", "2i", 0.4365, 0.3904, 0.172], ["Al", "2i", 0.0504, 0.5927, 0.965], ["Al", "2i", 0.0606, 0.1786, 0.9574], ["Al", "2i", 0.2824, 0.6418, 0.6267], ["Al", "2i", 0.2862, 0.1408, 0.6279], ["B", "2i", 0.0008, 0.6096, 0.7693], ["B", "2i", 0.009, 0.1146, 0.7731], ["B", "2i", 0.1579, 0.671, 0.4459], ["B", "2i", 0.1603, 0.1692, 0.4467], ["B", "2i", 0.2328, 0.3674, 0.932], ["B", "2i", 0.2532, 0.8631, 0.9257], ["B", "2i", 0.4165, 0.4451, 0.6478], ["B", "2i", 0.4184, 0.1189, 0.0344], ["B", "2i", 0.4239, 0.6253, 0.0346], ["B", "2i", 0.4251, 0.9444, 0.6487], ["B", "2i", 0.4297, 0.7249, 0.3384], ["B", "2i", 0.431, 0.2268, 0.3397], ["B", "2i", 0.4791, 0.3731, 0.8033], ["B", "2i", 0.4978, 0.1275, 0.1992], ["O", "2i", 0.0455, 0.3628, 0.1416], ["O", "2i", 0.0495, 0.8474, 0.1429], ["O", "2i", 0.0704, 0.8541, 0.9475], ["O", "2i", 0.0718, 0.5944, 0.4251], ["O", "2i", 0.0781, 0.0927, 0.4229], ["O", "2i", 0.0804, 0.3062, 0.963], ["O", "2i", 0.0959, 0.9496, 0.2626], ["O", "2i", 0.1057, 0.45, 0.2699], ["O", "2i", 0.1167, 0.4602, 0.9514], ["O", "2i", 0.1481, 0.6542, 0.7271], ["O", "2i", 0.1618, 0.1524, 0.731], ["O", "2i", 0.1637, 0.197, 0.5353], ["O", "2i", 0.1713, 0.7014, 0.5326], ["O", "2i", 0.2299, 0.7291, 0.3744], ["O", "2i", 0.2335, 0.2306, 0.3796], ["O", "2i", 0.2888, 0.6241, 0.9712], ["O", "2i", 0.2939, 0.117, 0.9666], ["O", "2i", 0.2939, 0.3541, 0.84], ["O", "2i", 0.3095, 0.8564, 0.8363], ["O", "2i", 0.3438, 0.5227, 0.5926], ["O", "2i", 0.3489, 0.0215, 0.5949], ["O", "2i", 0.373, 0.1035, 0.1245], ["O", "2i", 0.3898, 0.5997, 0.1251], ["O", "2i", 0.3916, 0.869, 0.9908], ["O", "2i", 0.3989, 0.3515, 0.9935], ["O", "2i", 0.407, 0.2103, 0.2415], ["O", "2i", 0.4196, 0.7079, 0.2417], ["O", "2i", 0.4431, 0.8547, 0.616], ["O", "2i", 0.448, 0.356, 0.6131], ["O", "2i", 0.4587, 0.4586, 0.7366], ["O", "2i", 0.4843, 0.9577, 0.7363], ["O", "2i", 0.4966, 0.8169, 0.3523], ["O", "2i", 0.4998, 0.6813, 0.6508]]}}, "measured": ["The calculation began from the structure of COD 1560698 (Chen et al., Journal of Solid State Chemistry, 2016, doi:10.1016/j.jssc.2016.10.014)."], "notes_on_the_results": {"notes": ["Relaxed Ba₆Al₄(B₆O₁₃)(B₆O₁₄)(BO₃)₂: space group P-1, 114 atoms in the primitive cell, 12.45 Å³ per atom, 3.77 g/cm³", "Neighbours: Ba1 has 9 O at 2.70 to 3.29 Å [1 more O at 3.42 Å]. Ba2 has 9 O at 2.61 to 3.20 Å [2 more O at 3.49 to 3.58 Å]. Ba3 has 10 O (9 at 2.67 to 3.08 and 1 at 3.45 Å) [3 more O at 3.97 Å]. Ba4 has 10 O at 2.66 to 3.42 Å [2 more O at 3.88 to 3.95 Å]. Ba5 has 9 O at 2.61 to 3.16 Å [1 more O at 3.72 Å]. Ba6 has 9 O (8 at 2.66 to 2.90 and 1 at 3.30 Å) [1 more O at 3.78 Å]. Al1 has 5 O at 1.78 to 1.96 Å. Al2, Al3 and Al4 have 4 O at 1.74 to 1.78 Å [AlO₄ tetrahedron, angles 103 to 118°]. B1, B2, B3, B4, B6, B7, B8, B9 and B10 have 3 O at 1.34 to 1.41 Å. B5, B11, B12, B13 and B14 have 4 O at 1.44 to 1.51 Å. O1, O2, O20 and O21 have 1 B at 1.36 to 1.41 Å, 1 Al at 1.75 to 1.78 Å (B–O–Al 124 to 135°) and 2 Ba (1 at 2.79 to 2.91 and 1 at 3.13 to 3.45 Å). O3, O16 and O17 have 1 B at 1.34 to 1.35 Å, 1 Al at 1.76 to 1.79 Å (B–O–Al 127 to 137°) and 1 Ba at 2.82 to 2.89 Å. O4, O5, O7 and O8 have 1 B at 1.35 to 1.36 Å and 3 Ba at 2.61 to 2.91 Å. O6 has 1 B at 1.51 Å, 2 Al at 1.76 and 1.96 Å and 1 Ba at 3.17 Å. O9 has 1 B at 1.49 Å and 2 Al at 1.87 Å. O10, O11, O12 and O13 have 1 B at 1.38 to 1.40 Å, 1 Al at 1.74 to 1.76 Å (B–O–Al 129 to 136°) and 2 Ba at 3.00 to 3.30 Å. O14, O15, O22, O23, O26 and O27 have 2 B at 1.37 to 1.50 Å (120 to 129° apart) and 2 Ba at 2.61 to 3.01 Å. O18, O19, O24, O25, O28, O29, O30 and O31 have 2 B at 1.37 to 1.49 Å (117 to 125° apart) and 1 Ba at 2.70 to 2.93 Å. O32 and O33 have 1 B at 1.44 to 1.45 Å, 1 Al at 1.74 to 1.75 Å (B–O–Al 135°) and 2 Ba at 2.68 to 2.74 Å. The shortest Al–Al distance is 2.87 Å, Ba–B 3.12 Å, Ba–Al 3.52 Å and Ba–Ba 3.99 Å.", "Formation energy: −2.809 eV per atom, from bcc Ba (space group Im-3m), fcc Al (space group Fm-3m), α-rhombohedral B (space group R-3m) and O₂ molecules.", "Magnetism: no moments survive from a start with parallel spins.", "Band gap (PBEsol): 4.58 eV, direct, at Γ."]}, "run_times": {"this_calculation": ["The learned potential PET-MAD, first guess at the structure, which DFT may not use (114 atoms): 1.8 min on 4 vCPUs (AMD EPYC).", "VASP, PBEsol single point, 2 runs (114 atoms): 30 min (4 k-points, spin-polarised, light settings) and 42 min (16 k-points) on 32 vCPUs (AMD EPYC).", "The learned potential PET-OMat, finite-difference Hessian to precondition DFT's relaxation (114 atoms): 84 s on 4 vCPUs (AMD EPYC).", "VASP, PBEsol relaxation (114 atoms, 4 k-points, 5 steps): 68 min on 32 vCPUs (AMD EPYC).", "VASP, PBEsol single point with band energies (114 atoms, 8 k-points, bands at 49 k-points): 2.1 h on 32 vCPUs (AMD EPYC).", "Together these used 143 vCPU-hours."]}}